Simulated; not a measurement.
{"formula": "Cu2HgSnSe4", "space_group": "Pmn2_1", "property": "surface energy and work function", "of": {"face": "(1 0 0)", "termination": "half a plane of Cu2Se2, with HgSnSe2 at 2.03 Å, Cu2Se2 at 4.09 Å and HgSnSe2 at 6.14 Å beneath it as cut"}, "method": {"name": "r²SCAN+rVV10 on a slab", "program": "dft", "known_error": "In our r²SCAN tests, work functions were 0.2 eV too low on average and up to 0.7 (37 faces of 16 crystals), and five elements' mean surface energies within 21% of measurement; compounds' are untested."}, "notes": ["The surface stress is rough: in our test on one face of a metal, it went from 0.8 to 1.9 N/m with the mesh and the thickness.", "The cut leaves half of one plane on each side, and a face that ends in a whole plane can have very different values.", "The cut breaks 8.5 Cu–Se (2.39 to 2.40 Å) and 4.2 Hg–Se (2.69 Å) bonds per nm², for the two new faces together.", "The slab is bare and stoichiometric. A learned potential (PET-OMat) chose its cut and starting positions, from which r²SCAN+rVV10 relaxed it. A reconstruction may have been missed, and no other thickness was tried.", "The values leave out spin–orbit coupling.", "The remaining notes are on the crystal's structure and ground state.", "r²SCAN+rVV10 puts Cu's and Ag's filled d levels too high, so such a compound's gap is typically 0.6 to 1.1 eV too narrow, and can close."], "caution": "Some of these results are doubtful; see the notes after them.", "values": {"surface_energy_J_per_m2": 0.58, "work_function_eV": null, "tensile_surface_stress_averaged_over_directions_N_per_m": 0.4, "outer_atoms_move_out_from_slab_middle_A": {"Se": 0.24, "Cu": -0.87}}, "structure": {"cell": {"a": 8.212, "b": 7.027, "c": 6.734}, "sites": [["Cu", "4b", 0.2496, 0.1656, 0], ["Hg", "2a", 0, 0.3434, 0.4963], ["Sn", "2a", 0, 0.6696, 0.0016], ["Se", "2a", 0, 0.3152, 0.1011], ["Se", "2a", 0, 0.7033, 0.6192], ["Se", "4b", 0.2453, 0.8516, 0.1437]], "relaxed_in": "r²SCAN+rVV10", "starting_structure": "a calculated one from the Open Quantum Materials Database", "slab": {"atoms": 32, "thickness_A": 16.4, "surface_cell": {"a": 6.73, "b": 7.03, "gamma": 90.0}}}, "ground_state": {"method": "r²SCAN+rVV10", "program": "dft", "energy_above_hull_meV_per_atom": 12, "magnetic_order": "none"}, "notes_on_the_results": {"notes": ["The crystal has next to no gap, but the slab has one of 0.37 eV, and its Fermi level is taken at the middle of that. So its levels are unreliable, and aren't given as values.", "Relaxing moves Cu atoms by up to 1.2 Å, so the values are of a face that has rearranged, and may no longer end as it was cut.", "Another cut of this face gives 0.5 J/m², as the mean of its two sides.", "The remaining notes are on the crystal's structure and ground state.", "Another structure of this formula, a measured one (COD 1531986) in space group I-42m, lies 6 meV per atom below the crystal."]}, "run_times": {"this_property": ["The learned potential PET-OMat, first guess at the structure, which DFT may not use (16 atoms): 10 s on 4 vCPUs (AMD EPYC).", "The learned potential PET-OMat, screening and relaxations of candidate slabs, 3 runs (at most 112 atoms): from 42 s (1 face) to 6.1 min (14 faces) on 16 vCPUs (AMD EPYC), summing to 7.8 min.", "r²SCAN+rVV10 relaxation in a fixed cell, 4 runs (32 atoms, cell with vacuum): from 65 s (30 k-points, 5 steps) to 5.7 min (36 k-points, 7 steps) on 16 vCPUs, summing to 12 min.", "r²SCAN+rVV10 single point, 7 runs: from 39 s (16 atoms, 630 k-points) to 2.6 min (32 atoms, 45 k-points, cell with vacuum) on 16 vCPUs, summing to 8.8 min.", "r²SCAN+rVV10 single point with band energies, 3 runs (32 atoms, cell with vacuum): from 70 s (63 k-points, bands at 16 k-points) to 1.7 min (45 k-points, bands at 14 k-points) on 16 vCPUs, summing to 4.4 min.", "Together these used 8.8 vCPU-hours.", "These runs were for 4 cuts of its faces together."]}}